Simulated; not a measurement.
{"formula": "Ba2Pt3RuO12", "space_group": "R-3m", "property": "electric field gradients and quadrupole couplings", "method": {"name": "r²SCAN", "program": "dft", "known_error": "In our tests on 74 crystals, none a known magnet or with a U, 83 quadrupole couplings lay typically 10% from the measured ones, but small ones can be far off, and in four salts with nearly degenerate d orbitals Fe's Mössbauer splittings were mostly 1.6 to 3 times too large."}, "notes": ["The gradients are for atoms at rest. Vzz is the tensor's principal value of largest size. A coupling is the size of eQVzz/h, for the isotope's tabulated quadrupole moment Q (Stone, IAEA, INDC(NDS)-0833, 2021). A site's number counts its element's sites in the structure's order.", "Spin–orbit coupling is left out, which can move the gradients at and beside Pt. In our tests it moved some heavy elements' by next to nothing, and Bi's in Bi₂Se₃ by over half.", "The remaining notes are on the crystal's structure and ground state.", "Without a U, r²SCAN can turn an insulating oxide or halide with moments into a metal.", "The magnetic orders were compared without spin–orbit coupling, which is strong on Ru, and can change which is lowest.", "r²SCAN can give a metal moments that are too large, or that the real one lacks, and can choose the wrong order."], "caution": "Some of these results are doubtful; see the notes after them.", "values": {"sites": {"Ba": {"Vzz_1e21_V_per_m2": -3.62, "asymmetry": 0.02, "isotope": "137Ba", "quadrupole_coupling_size_MHz": 20.6, "highest_NQR_line_MHz": 10.3}, "Pt": {"Vzz_1e21_V_per_m2": null}, "Ru": {"Vzz_1e21_V_per_m2": -3.04, "asymmetry": 0.03, "isotope": "101Ru", "quadrupole_coupling_size_MHz": 33.8, "highest_NQR_line_MHz": 10.2}, "O1": {"Vzz_1e21_V_per_m2": 9.49, "asymmetry": 0.1, "Vzz_axis": "towards a neighbouring Pt", "isotope": "17O", "quadrupole_coupling_size_MHz": 5.88, "highest_NQR_line_MHz": 1.76}, "O2": {"Vzz_1e21_V_per_m2": 11.0, "asymmetry": 0.76, "Vzz_axis": "at right angles to c", "isotope": "17O", "quadrupole_coupling_size_MHz": 6.84, "highest_NQR_line_MHz": 1.88}}}, "structure": {"cell": {"a": 7.026, "c": 17.47}, "sites": [["Ba", "6c", 0, 0, 0.3528], ["Pt", "9d", 0.5, 0, 0.5], ["Ru", "3a", 0, 0, 0], ["O", "18h", 0.13, 0.87, 0.9419], ["O", "18h", 0.1343, 0.8657, 0.2041]], "relaxed_in": "r²SCAN", "starting_structure": "a calculated one from the Alexandria database"}, "ground_state": {"method": "r²SCAN", "program": "dft", "energy_above_hull_meV_per_atom": 62, "magnetic_order": "ferromagnetic"}, "notes_on_the_results": {"notes": ["In 10²¹ V/m², Vzz comes out as −8.65 (asymmetry 0.13) at Pt. That isn't given as a value, since it's what is left of large parts that cancel, on which our codes have disagreed.", "By Löwdin's projections, O1's p orbital along the axis of Vzz holds 1.48 electrons, and the two across it 1.69 each on average; O2's p orbital along the axis of Vzz holds 1.45 electrons, and the two across it 1.71 each on average. These counts move charge from anions to cations, so they compare only between sites with like neighbours, and to about 0.03 electron. In our tests such counts followed large changes of a gradient, but not always those of about 10%.", "At Ba and Ru, a coarser mesh of k-points may change the gradient by up to a quarter, or by 0.04 × 10²¹ V/m² where it is small.", "The gradients are those of the magnetic state, whose order, uneven filling of the orbitals or slight distortion can give a site a gradient or an asymmetry that the structure's symmetry forbids. Where it makes a site's atoms differ, the largest is given. Vzz runs from +10.7 to +11.0 at O2 and from −8.65 to −7.72 at Pt. An NQR line leaves out the hyperfine field of that order, which would split it."]}, "run_times": {"this_property": ["r²SCAN single point with electric field gradients, 2 runs (18 atoms, spin-polarised): 73 s (7×7×7 k-mesh) and 93 s (9×9×9 k-mesh) on 16 vCPUs (AMD EPYC).", "r²SCAN single point (18 atoms, 8×8×8 k-mesh, spin-polarised): 2.0 min on 16 vCPUs (AMD EPYC).", "Together these used 77 vCPU-minutes."]}}